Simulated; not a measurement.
{"series": "Ions by the loss of H from TaH₄₋ₙFₙ, in the gas", "what_changes": "the number of H ligands that F replaces, n", "about": "These values are gathered from the members' own records, and the series may have further members that aren't given here. A pair of members is compared in the methods that have both. The methods disagree on it if two put it in opposite orders, each by more than any stated margin, and it's otherwise too close to tell if one is within that margin. Signs are counted likewise. A percentage is null where the mean size is within the margin. Agreement between methods doesn't show that they're right.", "quantities": [{"quantity": "the threshold at 0 K of dissociative attachment, with the electron on what is lost, in eV", "methods_and_checks": ["A threshold is the least energy that an electron has to bring for the parts at rest, with no barrier or resonance calculated, and a negative one means that the step gives out energy. Single points in PySCF, in a triple-zeta basis with diffuse functions (quadruple zeta for CCSD(T)), on ωB97X-D3(BJ) structures, with a shared spin–orbit shift and, unless the value is vertical, zero-point energy. A member may never have been made. Each ion has the lowest form that any start reached. Other isomers weren't searched for, and may lie lower. Thresholds of attachment aren't checked against measurements."], "members": [{"member": "e⁻ + TaH4 → TaH3 + H⁻", "ωB97M-V": 2.29, "PBE0-D3(BJ)": 2.32, "r²SCAN-D4": 2.26, "B2GP-PLYP-D3(BJ)": 2.46, "CCSD(T)": 2.28}, {"member": "e⁻ + TaH2F2 → TaHF2 + H⁻", "note": "The singlet of TaHF2 lies too close to its triplet to be sure of its spin.", "ωB97M-V": 2.33, "PBE0-D3(BJ)": 2.34, "r²SCAN-D4": 2.31, "B2GP-PLYP-D3(BJ)": 2.48, "CCSD(T)": 2.32}, {"member": "e⁻ + TaHF3 → TaF3 + H⁻", "ωB97M-V": 1.8, "PBE0-D3(BJ)": 2.05, "r²SCAN-D4": 2.08, "B2GP-PLYP-D3(BJ)": 2.01, "CCSD(T)": 1.79}], "agreement": {"margin": 0.05, "all methods": {"on_each_member's_sign": {"agree": 3, "disagree": 0}, "on_each_pair's_order": {"agree": 2, "disagree": 0, "too_close_to_tell": 1}}, "PBE0-D3(BJ) against ωB97M-V": {"on_each_member's_sign": {"agree": 3, "disagree": 0}, "on_each_pair's_order": {"agree": 2, "disagree": 0, "too_close_to_tell": 1}, "mean_difference": 0.0967, "mean_absolute_difference_as_percent_of_the_mean_size": 4.5, "mean_absolute_difference_in_changes_between_members_as_percent_of_their_mean_size": 45.3}, "r²SCAN-D4 against ωB97M-V": {"on_each_member's_sign": {"agree": 3, "disagree": 0}, "on_each_pair's_order": {"agree": 2, "disagree": 0, "too_close_to_tell": 1}, "mean_difference": 0.0767, "mean_absolute_difference_as_percent_of_the_mean_size": 5.1, "mean_absolute_difference_in_changes_between_members_as_percent_of_their_mean_size": 58.5}, "B2GP-PLYP-D3(BJ) against ωB97M-V": {"on_each_member's_sign": {"agree": 3, "disagree": 0}, "on_each_pair's_order": {"agree": 2, "disagree": 0, "too_close_to_tell": 1}, "mean_difference": 0.177, "mean_absolute_difference_as_percent_of_the_mean_size": 8.3, "mean_absolute_difference_in_changes_between_members_as_percent_of_their_mean_size": 11.3}, "CCSD(T) against ωB97M-V": {"on_each_member's_sign": {"agree": 3, "disagree": 0}, "on_each_pair's_order": {"agree": 2, "disagree": 0, "too_close_to_tell": 1}, "mean_difference": -0.01, "mean_absolute_difference_as_percent_of_the_mean_size": 0.5, "mean_absolute_difference_in_changes_between_members_as_percent_of_their_mean_size": 0.0}}}, {"quantity": "the threshold at 0 K of dissociative ionisation, in eV", "methods_and_checks": ["A threshold is the least energy that an electron has to bring for the parts at rest, with no barrier or resonance calculated, and a negative one means that the step gives out energy. Single points in PySCF, in a triple-zeta basis with diffuse functions (quadruple zeta for CCSD(T)), on ωB97X-D3(BJ) structures, with a shared spin–orbit shift and, unless the value is vertical, zero-point energy. A member may never have been made. Each ion has the lowest form that any start reached. Other isomers weren't searched for, and may lie lower. The check that follows covers only the members that are marked as within it. On 16 measured thresholds of dissociative ionisation (of halomethanes, three hydrides and three carbonyls), ωB97M-V is off by a mean of 0.25 eV (2.1%), which passes the limit of 3% that was set beforehand, as do its trends."], "members": [{"member": "e⁻ + TaH4 → TaH3⁺ + H + 2 e⁻", "ωB97M-V": 10.79, "PBE0-D3(BJ)": 10.71, "r²SCAN-D4": 10.76, "B2GP-PLYP-D3(BJ)": 10.68, "CCSD(T)": 10.76}, {"member": "e⁻ + TaH2F2 → TaHF2⁺ + H + 2 e⁻", "ωB97M-V": 11.21, "PBE0-D3(BJ)": 11.09, "r²SCAN-D4": 11.1, "B2GP-PLYP-D3(BJ)": 11.09, "CCSD(T)": 11.2}, {"member": "e⁻ + TaHF3 → TaF3⁺ + H + 2 e⁻", "ωB97M-V": 10.85, "PBE0-D3(BJ)": 10.73, "r²SCAN-D4": 10.73, "B2GP-PLYP-D3(BJ)": 10.71, "CCSD(T)": 10.78}], "agreement": {"margin": 0.05, "all methods": {"on_each_member's_sign": {"agree": 3, "disagree": 0}, "on_each_pair's_order": {"agree": 2, "disagree": 0, "too_close_to_tell": 1}}, "PBE0-D3(BJ) against ωB97M-V": {"on_each_member's_sign": {"agree": 3, "disagree": 0}, "on_each_pair's_order": {"agree": 2, "disagree": 0, "too_close_to_tell": 1}, "mean_difference": -0.107, "mean_absolute_difference_as_percent_of_the_mean_size": 1.0, "mean_absolute_difference_in_changes_between_members_as_percent_of_their_mean_size": 9.5}, "r²SCAN-D4 against ωB97M-V": {"on_each_member's_sign": {"agree": 3, "disagree": 0}, "on_each_pair's_order": {"agree": 2, "disagree": 0, "too_close_to_tell": 1}, "mean_difference": -0.0867, "mean_absolute_difference_as_percent_of_the_mean_size": 0.8, "mean_absolute_difference_in_changes_between_members_as_percent_of_their_mean_size": 21.4}, "B2GP-PLYP-D3(BJ) against ωB97M-V": {"on_each_member's_sign": {"agree": 3, "disagree": 0}, "on_each_pair's_order": {"agree": 2, "disagree": 0, "too_close_to_tell": 1}, "mean_difference": -0.123, "mean_absolute_difference_as_percent_of_the_mean_size": 1.1, "mean_absolute_difference_in_changes_between_members_as_percent_of_their_mean_size": 7.1}, "CCSD(T) against ωB97M-V": {"on_each_member's_sign": {"agree": 3, "disagree": 0}, "on_each_pair's_order": {"agree": 2, "disagree": 0, "too_close_to_tell": 1}, "mean_difference": -0.0367, "mean_absolute_difference_as_percent_of_the_mean_size": 0.3, "mean_absolute_difference_in_changes_between_members_as_percent_of_their_mean_size": 14.3}}}, {"quantity": "the threshold at 0 K of dissociative attachment, with the electron on what remains, in eV", "methods_and_checks": ["A threshold is the least energy that an electron has to bring for the parts at rest, with no barrier or resonance calculated, and a negative one means that the step gives out energy. Single points in PySCF, in a triple-zeta basis with diffuse functions (quadruple zeta for CCSD(T)), on ωB97X-D3(BJ) structures, with a shared spin–orbit shift and, unless the value is vertical, zero-point energy. A member may never have been made. Each ion has the lowest form that any start reached. Other isomers weren't searched for, and may lie lower. Thresholds of attachment aren't checked against measurements."], "members": [{"member": "e⁻ + TaH4 → TaH3⁻ + H", "ωB97M-V": 2.2, "PBE0-D3(BJ)": 1.98, "r²SCAN-D4": 1.97, "B2GP-PLYP-D3(BJ)": 2.21, "CCSD(T)": 2.14}, {"member": "e⁻ + TaH2F2 → TaHF2⁻ + H", "ωB97M-V": 2.25, "PBE0-D3(BJ)": 2.19, "r²SCAN-D4": 2.25, "B2GP-PLYP-D3(BJ)": 2.15, "CCSD(T)": 2.08}, {"member": "e⁻ + TaHF3 → TaF3⁻ + H", "ωB97M-V": 1.87, "PBE0-D3(BJ)": 1.88, "r²SCAN-D4": 2.0, "B2GP-PLYP-D3(BJ)": 1.79, "CCSD(T)": 1.75}], "agreement": {"margin": 0.05, "all methods": {"on_each_member's_sign": {"agree": 3, "disagree": 0}, "on_each_pair's_order": {"agree": 1, "disagree": 1, "too_close_to_tell": 1}}, "PBE0-D3(BJ) against ωB97M-V": {"on_each_member's_sign": {"agree": 3, "disagree": 0}, "on_each_pair's_order": {"agree": 2, "disagree": 0, "too_close_to_tell": 1}, "mean_difference": -0.09, "mean_absolute_difference_as_percent_of_the_mean_size": 4.6, "mean_absolute_difference_in_changes_between_members_as_percent_of_their_mean_size": 60.5}, "r²SCAN-D4 against ωB97M-V": {"on_each_member's_sign": {"agree": 3, "disagree": 0}, "on_each_pair's_order": {"agree": 1, "disagree": 0, "too_close_to_tell": 2}, "mean_difference": -0.0333, "mean_absolute_difference_as_percent_of_the_mean_size": 5.7, "mean_absolute_difference_in_changes_between_members_as_percent_of_their_mean_size": 94.7}, "B2GP-PLYP-D3(BJ) against ωB97M-V": {"on_each_member's_sign": {"agree": 3, "disagree": 0}, "on_each_pair's_order": {"agree": 2, "disagree": 0, "too_close_to_tell": 1}, "mean_difference": -0.0567, "mean_absolute_difference_as_percent_of_the_mean_size": 3.0, "mean_absolute_difference_in_changes_between_members_as_percent_of_their_mean_size": 28.9}, "CCSD(T) against ωB97M-V": {"on_each_member's_sign": {"agree": 3, "disagree": 0}, "on_each_pair's_order": {"agree": 2, "disagree": 0, "too_close_to_tell": 1}, "mean_difference": -0.117, "mean_absolute_difference_as_percent_of_the_mean_size": 5.5, "mean_absolute_difference_in_changes_between_members_as_percent_of_their_mean_size": 28.9}}}]}